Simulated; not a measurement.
{"formula": "Cd4Te3Se", "space_group": "P-43m", "property": "electric field gradients and quadrupole couplings", "method": {"name": "r²SCAN+rVV10", "program": "dft", "known_error": "In our tests on 74 crystals, 83 quadrupole couplings of various elements lay typically 10% from the measured ones, and within 25% four times in five, though small ones can be far off."}, "notes": ["The gradients are for atoms at rest. Vzz is the tensor's principal value of largest size.", "Spin–orbit coupling is left out, which can move the gradients at and beside Te. In our tests it moved some heavy elements' by next to nothing, and Bi's in Bi₂Se₃ by over half.", "The remaining notes are on the crystal's structure and ground state.", "Without spin–orbit coupling, a narrow gap in r²SCAN+rVV10 of a compound of Sb, Te, Hg or Tl can be too wide as well as too narrow.", "With spin–orbit coupling a gap in r²SCAN+rVV10 is usually too narrow, so it needn't be nearer the real one than the gap without."], "structure": {"cell": {"a": 6.414}, "sites": [["Cd", "4e", 0.2409, 0.2409, 0.2409], ["Te", "3c", 0, 0.5, 0.5], ["Se", "1a", 0, 0, 0]], "relaxed_in": "r²SCAN+rVV10", "starting_structure": "an ordered model of a disordered alloy, made by putting other elements into a structure from the Materials Project or the Crystallography Open Database and relaxing it with the learned potential PET-OMat"}, "values": {"sites": {"Cd": {"Vzz_1e21_V_per_m2": -0.45, "asymmetry": 0.0, "Vzz_axis": "along ⟨111⟩ (towards a neighbouring Se)"}, "Te": {"Vzz_1e21_V_per_m2": -6.27, "asymmetry": 0.0}, "Se": {"Vzz_1e21_V_per_m2": 0.0}}}, "ground_state": {"method": "r²SCAN+rVV10", "program": "dft", "energy_above_hull_meV_per_atom": 11, "magnetic_order": "none"}, "notes_on_the_results": {"notes": ["Among the atoms of Cd, Vzz lies along 4 different directions."]}, "run_times": {"this_property": ["r²SCAN+rVV10 single point with electric field gradients (8 atoms, 128 k-points): 11 s on 4 vCPUs (AMD EPYC)."]}}